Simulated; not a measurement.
{"formula": "C4H14GaN", "space_group": "Pnma", "property": "refractive index and optical absorption", "method": {"name": "r²SCAN+rVV10 by independent particles, moved to HSE06's gap, without excitons, local fields, phonons or spin–orbit coupling", "program": "dft", "known_error": "In our tests on three crystals of molecules or rare-gas atoms the refractive index was 6 to 9% too high, partly because their relaxed cells are denser than the measured ones."}, "notes": ["The onsets rest on HSE06's gap, which is too narrow in such crystals, and leave out excitons, which lower a real edge and so take back much of that error, or reverse it. In our two tests, that gap lay 0.3 and 0.4 eV above the measured edge of absorption.", "Coordinates of k are in the reciprocal axes of the conventional cell.", "The remaining notes are on the crystal's structure and ground state.", "In a crystal of molecules, the gap in r²SCAN+rVV10 was typically 35 to 45% narrower than by G₀W₀ in our tests."], "structure": {"cell": {"a": 15.793, "b": 7.833, "c": 5.8}, "sites": [["N", "4c", 0.1956, 0.25, 0.1006], ["H", "4c", 0.2433, 0.25, 0.592], ["H", "4c", 0.4828, 0.25, 0.5031], ["H", "8d", 0.0196, 0.0868, 0.356], ["H", "8d", 0.0625, 0.1366, 0.8464], ["H", "8d", 0.1008, 0.5248, 0.21], ["H", "8d", 0.124, 0.0883, 0.4674], ["H", "8d", 0.163, 0.5807, 0.7942], ["H", "8d", 0.2057, 0.1464, -0.003], ["Ga", "4c", 0.2884, 0.25, 0.3517], ["C", "4c", 0.0498, 0.25, 0.9502], ["C", "4c", 0.1036, 0.25, 0.1685], ["C", "8d", 0.0865, 0.0901, 0.3095]], "relaxed_in": "r²SCAN+rVV10", "starting_structure": "a measured one from the Crystallography Open Database"}, "values": {"refractive_index_at_long_wavelengths": 1.58, "electronic_permittivity": 2.49, "refractive_index_at_589_nm": 1.6, "refractive_index_at_589_nm_by_polarisation": {"along a": 1.6, "along b": 1.61, "along c": 1.59}, "birefringence_at_long_wavelengths": 0.019, "birefringence_at_589_nm": 0.021, "abbe_number": 47, "onset_of_direct_absorption_at_1_per_μm_eV": 6.76, "onset_above_band_gap_eV": 0.12, "onset_of_direct_absorption_at_10_per_μm_eV": 6.95, "direct_absorption_at_589_nm_per_μm": 0, "efficiency_of_an_ideal_solar_cell_0.5_μm_thick_by_direct_absorption_percent": 0.0}, "ground_state": {"method": "r²SCAN+rVV10", "program": "dft", "energy_above_hull_meV_per_atom": 133, "magnetic_order": "none"}, "notes_on_the_results": {"notes": ["Every transition is moved up by 0.84 eV, which makes the least direct gap 6.73 eV, as in HSE06. The band gap in HSE06 is 6.64 eV, and without phonons nothing is absorbed between the two.", "The transition across r²SCAN+rVV10's least direct gap, at a point near k = (0, 0, 0.3), is weak: its Kane energy 2|p|²/m is 0.33 eV, as a mean over polarisations (0.00 along a, 0.00 along b and 0.99 along c). That is summed over the 2 transitions within about 0.03 eV of the lowest. The first transition at that point whose mean Kane energy is 1 eV or more lies 0.16 eV higher.", "Some polarisation reaches 1 per μm at 6.73 eV, and at 6.84 eV all of them do, a spread of 0.11 eV. By axis, it is first reached at 6.84 eV along a, 6.77 eV along b and 6.73 eV along c.", "Up to 14 eV, the mean ε₂, smoothed by 0.1 eV, has peaks of 1.7 at 7.3 eV and 3.6 at 8.1 eV.", "The remaining notes are on the crystal's structure and ground state.", "Its volume ends 8% smaller than in the measured structure from which it began. The calculation leaves out thermal and zero-point expansion."]}, "run_times": {"this_property": ["HSE06 single point with band energies (80 atoms, 8 k-points, bands at 7 k-points): 23 s on 32 vCPUs (AMD EPYC).", "r²SCAN+rVV10 single point with independent-particle optics (80 atoms, 24 k-points, 12-point k-mesh for the optics, 288 bands, k·p interpolation between the k-points): 50 s on 16 vCPUs (AMD EPYC).", "r²SCAN+rVV10 single point with independent-particle optics (80 atoms, 24 k-points, 1 k-point for the optics, 134 empty bands): 30 s on 16 vCPUs (AMD EPYC).", "Together these used 34 vCPU-minutes."]}}